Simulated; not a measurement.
{"formula": "CdSe", "space_group": "P6_3mc", "property": "a first look at the phonon spectrum and its stability", "method": {"name": "harmonic phonons in a learned potential, starting from the crystal as relaxed in r²SCAN+rVV10", "program": "the learned potential PET-OMAD", "settings": {"potential": "PET-OMAD"}, "run_in": "PET-OMAD", "by_quantity": ["standard entropy: PET-OMAD, harmonic, on a structure that the potential relaxed and DFT didn't, at 298 K", "heat capacity: PET-OMAD, harmonic, at constant volume, on a structure that the potential relaxed and DFT didn't, at 298 K", "highest phonon at Γ without LO–TO splitting: PET-OMAD, harmonic, on a structure that the potential relaxed and DFT didn't"], "in_general": "The potential, and not DFT, relaxes the crystal. Force constants come from moving each atom in a supercell. A potential has no electric fields or spins, so the LO–TO splitting is missing. In PET-MAD, 14 of 217 non-magnetic crystals known at room temperature have imaginary modes, and nine in ten of the stable ones' entropies lie within 8% of measured ones (CRC Handbook; Robie and Hemingway, 1995). The potential gives the forces, and no DFT is run. Our own scripts relax the crystal, and find the force constants and frequencies at the calculated wavevectors. phonopy interpolates, and the scripts sum over its modes."}, "notes": ["Dispersion: every mode's frequency in cm⁻¹ along three lines from Γ, in the reciprocal axes of the conventional cell, up to the wave that doubles the primitive cell. A point with * is interpolated."], "structure": {"cell": {"a": 4.317, "c": 7.041}, "sites": [["Cd", "2b", "1/3", "2/3", 0], ["Se", "2b", "1/3", "2/3", 0.3759]], "relaxed_in": "r²SCAN+rVV10", "starting_structure": "a measured one from the Crystallography Open Database"}, "values": {"has_no_imaginary_phonon_by_a_learned_potential": true, "lowest_optical_phonon_at_Γ_(negative_if_imaginary)_by_a_learned_potential_in_cm⁻¹": 32, "highest_phonon_at_Γ_without_the_LO_shift_by_a_learned_potential_in_cm⁻¹": 184, "lowest_phonon_among_the_waves_that_double_the_cell_(negative_if_imaginary)_by_a_learned_potential_in_cm⁻¹": 27, "most_imaginary_phonon_(negative_or_0_if_there_is_none)_by_a_learned_potential_in_cm⁻¹": 0, "top_of_the_phonon_spectrum_by_a_learned_potential_in_cm⁻¹": 198, "mean_phonon_frequency_by_a_learned_potential_in_cm⁻¹": 122, "ratio_of_the_lowest_phonon_gap's_upper_edge_to_its_lower_(1_if_there_is_no_gap)_by_a_learned_potential": 1.24, "zero-point_energy_by_a_learned_potential_in_meV_per_atom": 22.6, "vibrational_entropy_at_298_K_by_a_learned_potential_in_J/(K·mol_of_atoms)": 43.5, "harmonic_heat_capacity_at_298_K_by_a_learned_potential_in_J/(K·mol_of_atoms)": 24.1}, "notes_on_the_results": {"notes": ["Harmonic phonons in the learned potential PET-OMAD, which learned PBEsol, from moving each atom in a supercell at least 17 Å across. The potential itself relaxed the crystal, to 28.16 Å³ per atom, and every value here is for that structure, which DFT didn't relax. The potential has no electric fields, so a polar insulator's LO–TO splitting is missing, and the top of its spectrum may be too low.", "Stability: no mode is imaginary at the wavevectors that were calculated, and the interpolation finds none between them, though it can miss a weak instability to a uniform strain.", "At Γ the optical modes are at 32 (×2), 122, 165, 168 (×2), 172 (×2) and 184 cm⁻¹. The whole spectrum's top is 198 cm⁻¹.", "On the zone's boundary, where a wave doubles the cell, the lowest mode at each point is 27 cm⁻¹ at A, 31 cm⁻¹ at M and 38 cm⁻¹ at L. The softest has 62% of its kinetic energy on Cd and 38% on Se, and moves the atoms mostly perpendicular to c.", "Branches, with each element's share of their kinetic energy: 6 from 0 to 130 cm⁻¹ (73% Cd, 27% Se); 6 from 162 to 198 cm⁻¹ (73% Se, 27% Cd). The gap between them is 32 cm⁻¹ wide, and the frequency of its upper edge is 1.24 times that of its lower edge.", "The mean frequency is 122 cm⁻¹. By element it is 98 for Cd and 145 for Se. At 298 K the root-mean-square displacement along one axis, averaged over all directions, is 0.149 Å for Cd and 0.131 Å for Se.", "The zero-point energy is 22.6 meV per atom, and the vibrational free energy, with it, is −54 meV per atom at 298 K, −220 at 600 K and −500 at 1000 K. At 298 K the entropy is 43.5 and the heat capacity at constant volume 24.1 J/(K·mol of atoms), which is 96% of 3R. These leave out anharmonicity, thermal expansion and any part of the electrons or spins.", "Along (ζ, 0, 0), ζ = 0: 0 (×3), 32 (×2), 122, 165, 168 (×2), 172 (×2), 184; ζ = 1/8*: 15, 15, 33, 39, 46, 119, 165, 169, 172, 174, 181, 186; ζ = 1/4: 26, 31, 39, 57, 74, 120, 168, 170, 171, 177, 190, 197; ζ = 3/8*: 30, 41, 44, 56, 100, 128, 166, 172, 173, 180, 189, 195; ζ = 1/2: 31, 38, 49, 55, 111, 130, 167, 173, 175, 182, 183, 192.", "Along (ζ, ζ, 0), ζ = 0: as above; ζ = 1/6*: 35, 37, 47, 58, 79, 121, 167, 169, 177, 179, 190, 195; ζ = 1/4: 47, 48, 53, 57, 103, 126, 162, 172, 180, 182, 189, 192; ζ = 1/3*: 48, 52, 53 (×2), 118 (×2), 165 (×2), 183 (×2), 185, 194; ζ = 1/2: 31, 38, 49, 55, 111, 130, 167, 173, 175, 182, 183, 192.", "Along (0, 0, ζ), ζ = 0: as above; ζ = 1/8*: 9 (×2), 23, 32 (×2), 119, 168 (×2), 172 (×2), 175, 185; ζ = 1/4: 16 (×2), 31 (×2), 44, 111, 169 (×2), 171 (×2), 187, 191; ζ = 3/8*: 23 (×2), 30 (×2), 64, 100, 169 (×2), 171 (×2), 188, 198; ζ = 1/2: 27 (×4), 84 (×2), 170 (×4), 193 (×2)."]}, "run_times": {"this_calculation": ["The learned potential PET-OMAD, relaxation, and finite-displacement phonons in a supercell (256 atoms, 24 displacements): 23 s on 4 vCPUs (AMD EPYC).", "phonopy, phonon spectrum and thermal properties from given force constants (4 atoms): 2 s on 4 vCPUs (AMD EPYC).", "phonopy, phonon dispersion from given force constants (4 atoms): 2 s on 4 vCPUs (AMD EPYC).", "Together these used 1.8 vCPU-minutes."]}}